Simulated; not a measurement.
{"formula": "Lu2MgSe4", "space_group": "Fd-3m", "property": "refractive index and optical absorption", "method": {"name": "r²SCAN+rVV10 by independent particles, moved to HSE06's gap, without excitons, local fields, phonons or spin–orbit coupling", "program": "dft", "known_error": "In our tests on 54 crystals with direct gaps over 1.2 eV, it missed the refractive index measured below the gap by 3% on average, while Abbe numbers were about a quarter too high, and absorption near the edge was often only half the measured."}, "notes": ["The onsets share the error of HSE06's gap. In our tests on 150 semiconductors to which it gave 1 to 4 eV, HSE06 missed the measured gap by 0.3 eV on average, and was up to about 1 eV too narrow in ionic ones.", "The remaining notes are on the crystal's structure and ground state.", "The gap in r²SCAN+rVV10 is typically 20 to 30% too narrow, by our tests."], "caution": "Some of these results are doubtful; see the notes after them.", "values": {"refractive_index_at_long_wavelengths": 2.41, "electronic_permittivity": 5.82, "refractive_index_at_589_nm": 2.56, "abbe_number": null, "onset_of_direct_absorption_at_1_per_μm_eV": 3.21, "onset_above_band_gap_eV": 0.95, "onset_of_direct_absorption_at_10_per_μm_eV": 3.68, "direct_absorption_at_589_nm_per_μm": 0, "efficiency_of_an_ideal_solar_cell_0.5_μm_thick_by_direct_absorption_percent": 3.3}, "structure": {"origin_choice": 2, "cell": {"a": 11.406}, "sites": [["Lu", "16c", 0, 0, 0], ["Mg", "8b", 0.375, 0.375, 0.375], ["Se", "32e", 0.2447, 0.2447, 0.2447]], "relaxed_in": "r²SCAN+rVV10", "starting_structure": "a calculated one from the Materials Project"}, "ground_state": {"method": "r²SCAN+rVV10", "program": "dft", "energy_above_hull_meV_per_atom": 0, "magnetic_order": "none"}, "notes_on_the_results": {"notes": ["Every transition is moved up by 0.42 eV, which makes the least direct gap 2.27 eV, as in HSE06. That is also its band gap.", "The transition across r²SCAN+rVV10's least direct gap, at Γ, is weak: its Kane energy 2|p|²/m is 0.12 eV, as a mean over polarisations. That is summed over the 3 transitions within about 0.03 eV of the lowest. The first transition at that point whose mean Kane energy is 1 eV or more lies 1.39 eV higher.", "Direct absorption that is under 1 per μm, but can still matter in a thick piece, begins at the least direct gap of 2.27 eV.", "Up to 9 eV, the mean ε₂, smoothed, has peaks of 9.7 at 4.3 eV and 9.1 at 7.4 eV.", "The index rises by 0.1313 from 656 to 486 nm, for an Abbe number of 11.9, which doesn't count, since the crystal absorbs at or near those wavelengths.", "Sunlight (AM1.5G) offers 9.5 mA/cm² above the band gap of 2.27 eV, of which a film 500 nm thick on a mirror, with no reflection at its front, absorbs 1.9. With only the radiative loss of a perfect absorber with that gap, a film's efficiency would be 3.3%.", "Spin–orbit coupling, which is left out, narrows the least direct gap by 0.17 eV, and may move the onsets by as much. The absorption at 589 nm could then be much stronger.", "The remaining notes are on the crystal's structure and ground state.", "Learned potentials relaxed some other structures of this formula and put them higher, and DFT didn't calculate them, so one may still be lower."]}, "run_times": {"this_property": ["HSE06 single point with band energies (14 atoms, 3×3×3 k-mesh, bands at 1 k-point): 32 s on 16 vCPUs (AMD EPYC).", "r²SCAN+rVV10 single point with independent-particle optics, 2 runs (14 atoms, 4×4×4 k-mesh): 39 s (1 k-point for the optics, 46 empty bands) and 4.9 min (87 empty bands) on 4 vCPUs (AMD EPYC).", "Together these used 31 vCPU-minutes."]}}